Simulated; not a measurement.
{"formula": "YPd2Cu3", "space_group": "P6/mmm", "property": "optical response and colour of a metal", "method": {"name": "r²SCAN", "program": "dft", "known_error": "In our tests on 21 metals, its reflectance near 633 nm missed the measured one by 4 percentage points in the median, but by 19 to 28 in copper, TiN and AuAl₂, and in an earlier test by 38 in VN."}, "notes": ["The spectrum is that of independent particles, without local fields or spin–orbit coupling. The free electrons' damping isn't calculated, but taken as 0.1 eV. The transitions between bands are smeared by 0.1 eV, and their lifetimes, which would smooth peaks and dips, are left out.", "A reflectance is a flat surface's at normal incidence, and the colour is that of its mirror reflection in daylight. They and ε are means over polarisations. The film is free-standing and has that mean ε, and the sunlight is AM1.5G. The sphere is far smaller than the wavelength, and a value for a range is a mean over photon energy.", "r²SCAN puts the filled d bands of Cu too high, so any transitions from them begin too low, in a true metal by some tenths of an eV.", "The lowest plasmon is taken as the first energy at which ε₁ rises through zero with an ε₂ under 2, or under 5 if that zero is sharp."], "values": {"unscreened_plasma_energy_of_free_electrons_eV": 4.6, "least_unscreened_plasma_energy_over_polarisations_eV": 4.26, "polarisation_of_plasmon_and_onset": "along c", "lowest_plasmon_eV": null, "interband_onset_eV": null, "reflectance_percent": {"450 nm": 53, "550 nm": 55, "633 nm": 59, "650 nm": 60}, "permittivity_at_633_nm": {"ε1": -6.8, "ε2": 15}, "interband_ε2": {"0.5 eV": 148, "0.75 eV": 73, "1 eV": 32, "1.25 eV": 19, "1.5 eV": 14, "2 eV": 14, "3 eV": 11, "5 eV": 5.5}, "plasmonic_quality_−ε1/ε2_at_633_nm": 0.47, "colour_CIELAB": {"L*": 80, "a*": 3, "b*": 3, "C*": 4}, "sunlight_absorbed_by_an_opaque_piece_percent": 34, "daylight_through_a_10_nm_film_percent": 33, "width_of_hyperbolic_range_eV": 0.0, "absorption_of_a_small_sphere_in_water_um2_per_um3": {"400 to 700 nm": 20, "700 to 1350 nm": 5.5}, "mean_interband_ε2_from_800_to_2500_nm": 50}, "structure": {"cell": {"a": 5.053, "c": 4.275}, "sites": [["Y", "1a", 0, 0, 0], ["Pd", "2c", "1/3", "2/3", 0], ["Cu", "3g", 0.5, 0, 0.5]], "relaxed_in": "r²SCAN", "starting_structure": "a calculated one from the Alexandria database"}, "ground_state": {"method": "r²SCAN", "program": "dft", "energy_above_hull_meV_per_atom": 18, "magnetic_order": "none"}, "notes_on_the_results": {"notes": ["The free electrons' plasma energy is 4.60 eV (4.3 across c and 5.2 along c). The plasmon is given for light polarised along c, where the crystal conducts best. That polarisation's ε₁ first rises through zero at 6.78 eV, but with an ε₂ of 2.1 that is too damped to count as a plasmon. With such a loss a zero counts only if its width is under a fifth of its energy, and this one's width is 1.57 eV. That polarisation has no plasmon up to 24 eV.", "Up to 8 eV, the mean ε₂ of the transitions between bands has a local peak of 154 at 0.4 eV. For light polarised along c, the ε₂ of the transitions between bands is already over 1 at 0.3 eV, the lowest energy that is looked at, so no onset is given.", "At 633 nm, by axis, ε is −2.9 + 15i across c and −15 + 14i along c. Depending on the polarisation, it reflects 53% across c and 72% along c, a contrast of 19 points.", "The absorption of a small sphere of it in water has no strong, clear peak between 0.5 and 5 eV, but rises to 83 μm² per μm³ by 5 eV. The sphere's plasmon needs ε₁ near −3.5 and a small ε₂.", "From 6.78 eV to 7.33 eV, ε₁ is negative for one polarisation and positive for another, and that is the widest of several such stretches. But to count as hyperbolic it has to be larger in size than ε₂ in both, and no such range is 0.05 eV wide. Within that stretch it comes nearest at 6.92 eV, where ε is −1.4 + 3.2i across c and 0.27 + 2.3i along c."]}, "run_times": {"this_property": ["r²SCAN single point with independent-particle optics (6 atoms, 810 k-points, 99 bands, k·p interpolation between the k-points): 76 s on 4 vCPUs (AMD EPYC)."]}}